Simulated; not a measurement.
{"formula": "YBi2O4Br", "space_group": "P4/mmm", "property": "effective masses", "method": {"name": "r²SCAN without spin–orbit coupling or phonons, as the bare bands' conductivity masses, averaged over each edge's carriers at 300 K", "program": "The DFT code and BoltzTraP2 26.3.1", "known_error": "Without spin–orbit coupling, masses in compounds of Tl, Pb, Bi, Po or At can be far off, and in our tests on two lead chalcogenides were about four times the measured ones or more."}, "notes": ["A carrier's mass is the harmonic mean over directions.", "The distance to the next band is the least at one k-point, among the states within 0.1 eV of the edge.", "Spin–orbit coupling on its heavy atoms can change the masses markedly.", "The remaining notes are on the crystal's structure and ground state.", "The gap in r²SCAN is typically 20 to 30% too narrow, by our tests.", "With spin–orbit coupling a gap in r²SCAN is usually too narrow, so it needn't be nearer the real one than the gap without."], "values": {"electron_mass_mₑ": 0.27, "electron_masses_by_direction_mₑ": {"in the ab plane": 0.22, "along c": 0.48}, "electron_density_of_states_mass_mₑ": 0.28, "effective_density_of_conduction_states_at_300_K_per_cm3": 3.8e+18, "conduction_bottom_at": "Γ", "distance_to_the_next_conduction_band_eV": 2.04, "hole_mass_mₑ": 0.98, "hole_masses_by_direction_mₑ": {"in the ab plane": 1.0, "along c": 0.89}, "hole_density_of_states_mass_mₑ": 1.9, "effective_density_of_valence_states_at_300_K_per_cm3": 6.4e+19, "valence_top_at": "R", "distance_to_the_next_valence_band_eV": 0.7}, "structure": {"cell": {"a": 3.879, "c": 9.26}, "sites": [["Y", "1a", 0, 0, 0], ["Bi", "2h", 0.5, 0.5, 0.2679], ["O", "4i", 0, 0.5, 0.1488], ["Br", "1b", 0, 0, 0.5]], "relaxed_in": "r²SCAN", "starting_structure": "a measured one from the Crystallography Open Database"}, "ground_state": {"method": "r²SCAN", "program": "dft", "energy_above_hull_meV_per_atom": 0, "magnetic_order": "none"}, "run_times": {"this_property": ["r²SCAN single point with band energies, 2 runs (8 atoms, 72 k-points): 6 s (bands at 60 k-points) and 8 s (bands at 50 k-points) on 4 vCPUs (AMD EPYC).", "r²SCAN single point with band energies, 4 runs (8 atoms, 72 k-points): from 7 s (bands at 214 k-points) to 8 s (bands at 320 k-points) on 16 vCPUs (AMD EPYC), summing to 29 s.", "BoltzTraP2, band interpolation and Boltzmann transport (8 atoms, 2 bands, 532 irreducible k-points): 15 s on 4 vCPUs (Intel Xeon).", "Together these used 9.7 vCPU-minutes."]}}